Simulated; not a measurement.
{"formula": "SrCaAu3", "space_group": "Cmcm", "property": "Mössbauer parameters", "of": {"nucleus": "197Au"}, "method": {"name": "r²SCAN", "program": "dft", "known_error": "Those of linear gold(I) were 11 to 38% too small, and those of square-planar gold(III) up to 1.9 mm/s off, most of all where the measured one is near zero."}, "notes": ["Spin–orbit coupling is left out, which can move the gradients at and beside Au. In our tests it moved some heavy elements' by next to nothing, and Bi's in Bi₂Se₃ by over half.", "The line was fitted to shifts from −1.47 to +2.45 mm/s, so one outside that range may be further off."], "structure": {"cell": {"a": 3.978, "b": 28.268, "c": 4.541}, "sites": [["Sr", "4c", 0, 0.0734, 0.25], ["Ca", "4c", 0, 0.7934, 0.25], ["Au", "4c", 0, 0.3757, 0.25], ["Au", "4c", 0, 0.4729, 0.25], ["Au", "4c", 0, 0.6847, 0.25]], "relaxed_in": "r²SCAN", "starting_structure": "a calculated one from the Alexandria database"}, "values": {"sites": {"Au1": {"isomer_shift_mm_per_s": null, "quadrupole_splitting_mm_per_s": 2.8, "Vzz_1e21_V_per_m2": 24.3, "asymmetry": 0.73, "Vzz_axis": "along a"}, "Au2": {"isomer_shift_mm_per_s": null, "quadrupole_splitting_mm_per_s": 3.01, "Vzz_1e21_V_per_m2": 28.0, "asymmetry": 0.28, "Vzz_axis": "along a"}, "Au3": {"isomer_shift_mm_per_s": null, "quadrupole_splitting_mm_per_s": 1.86, "Vzz_1e21_V_per_m2": 17.5, "asymmetry": 0.17, "Vzz_axis": "along a"}}}, "ground_state": {"method": "r²SCAN", "program": "dft", "energy_above_hull_meV_per_atom": 6, "magnetic_order": "none"}, "notes_on_the_results": {"notes": ["The parameters are for atoms at rest. Velocities are for the γ ray of 77.3 keV. The splitting has the sign of eQVzz, for the ground level's tabulated quadrupole moment Q of +547 mb (Stone, IAEA, INDC(NDS)-0833, 2021). A site's number counts its element's sites in the structure's order.", "At Au1 the isomer shift comes out as +5.70 mm/s.", "At Au2 the isomer shift comes out as +5.17 mm/s.", "At Au3 the isomer shift comes out as +6.25 mm/s.", "By Löwdin's projections in the DFT code, Au1's d orbitals hold 9.73 electrons, and dxy + dx²−y² − (dxz + dyz)/2 − dz² is −0.01, with z along the axis of Vzz; Au2's d orbitals hold 9.74 electrons, and dxy + dx²−y² − (dxz + dyz)/2 − dz² is −0.02, with z along the axis of Vzz; Au3's d orbitals hold 9.73 electrons, and dxy + dx²−y² − (dxz + dyz)/2 − dz² is −0.02, with z along the axis of Vzz. These counts move charge from anions to cations, so they compare only between sites with like neighbours, and to about 0.03 electron. A positive imbalance makes Vzz more positive, but uneven p orbitals, which aren't counted, often outweigh it.", "The isomer shift is against a source in Pt, from the density at the nucleus by a straight line that is fitted to the measured shifts of 12 sites. It misses those by nearly a fifth of their range, so the shift isn't given as a value."]}, "run_times": {"this_property": ["r²SCAN single point with electric field gradients (10 atoms, 2,160 k-points): 90 s on 16 vCPUs (Intel Xeon).", "r²SCAN single point with electric field gradients on a coarser k-mesh as a check (10 atoms, 880 k-points): 2.6 min on 4 vCPUs (Intel Xeon).", "r²SCAN single point (10 atoms, 495 k-points): 17 s on 16 vCPUs (AMD EPYC).", "Together these used 39 vCPU-minutes."]}}